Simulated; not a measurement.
{"formula": "Cs2LiYAt6", "space_group": "Fm-3m", "property": "refractive index and optical absorption", "method": {"name": "r²SCAN with spin–orbit coupling, by independent particles, with the shift that would give HSE06's gap without the coupling, and without excitons, local fields or phonons", "program": "dft", "known_error": "In our tests it missed 15 measured gaps of compounds of Tl, Pb or Bi by 0.4 eV on average, mostly too low, and eight refractive indices were 4% too high."}, "notes": ["Each transition is smeared by 0.1 eV, which limits how well an onset is placed.", "The onsets rest on HSE06's gap, which is too narrow in such halides, and leave out excitons, which lower a real edge and so take back part of that error. In our tests on five, that gap lay from 1.5 eV under the measured edge of absorption to 0.3 above it.", "The remaining notes are on the crystal's structure and ground state.", "Nearly all the compounds of At from which the hull is built are copies of like elements' compounds, so a missing competing phase is likelier than usual.", "Spin–orbit coupling, left out unless a result names it, is strong in At. In our r²SCAN tests it raised four astatides' formation energies by 0.2 eV per At atom, lowered KAtF₄'s by as much, and narrowed the astatides' gaps by up to 0.9 eV.", "The gap in r²SCAN+rVV10 is typically 20 to 30% too narrow, by our tests.", "With spin–orbit coupling a gap in r²SCAN+rVV10 is usually too narrow, so it needn't be nearer the real one than the gap without."], "values": {"refractive_index_at_long_wavelengths": 2.12, "electronic_permittivity": 4.5, "refractive_index_at_589_nm": 2.27, "abbe_number": 8.3, "onset_of_direct_absorption_at_1_per_μm_eV": 2.95, "onset_above_band_gap_eV": 0.05, "onset_of_direct_absorption_at_10_per_μm_eV": 3.17, "direct_absorption_at_589_nm_per_μm": 0, "efficiency_of_an_ideal_solar_cell_0.5_μm_thick_by_direct_absorption_percent": 5.2}, "structure": {"cell": {"a": 12.193}, "sites": [["Cs", "8c", 0.25, 0.25, 0.25], ["Li", "4a", 0, 0, 0], ["Y", "4b", 0.5, 0.5, 0.5], ["At", "24e", 0.2469, 0, 0]], "relaxed_in": "r²SCAN+rVV10", "starting_structure": "a guess, made by putting other elements into another crystal's structure, with its cell estimated from like compounds, by learned potentials and a fit to DFT's volumes"}, "ground_state": {"method": "r²SCAN+rVV10", "program": "dft", "energy_above_hull_meV_per_atom": 13, "magnetic_order": "none"}, "notes_on_the_results": {"notes": ["Every transition is moved up by 0.51 eV, which without the coupling would make the least direct gap 3.50 eV, as in HSE06. The coupling narrows r²SCAN's least direct gap by 0.60 eV, to 2.40 eV, which the shift makes 2.91 eV. It narrows r²SCAN's band gap by 0.60 eV, and the same change turns the 3.50 eV in HSE06 into 2.91 eV.", "Up to 10 eV, the mean ε₂, smoothed by 0.1 eV, has peaks of 3.7 at 3.5 eV, 5.6 at 6.2 eV and 3.7 at 8.6 eV.", "Sunlight (AM1.5G) offers 2.4 mA/cm² above the band gap of 2.91 eV, of which a film 500 nm thick on a mirror, with no reflection at its front, absorbs 2.2. With only the radiative loss of a perfect absorber with that gap, a film's efficiency would be 5.2%.", "Without the coupling, by the same functional and shift, absorption would reach 1 per μm at 3.64 eV, which is 0.14 eV above its band gap of 3.50 eV; the index at 589 nm would be 2.17; the Abbe number would be 13.6; a film's efficiency would be 0.8%."]}, "run_times": {"this_property": ["r²SCAN single point, 2 runs (10 atoms): 12 s (3×3×3 k-mesh) and 20 s (5×5×5 k-mesh) on 4 vCPUs (Intel Xeon).", "r²SCAN single point with band energies, 2 runs (10 atoms, 3×3×3 k-mesh): 12 s (bands at 2 k-points) and 27 s (bands at 22 k-points) on 4 vCPUs (Intel Xeon).", "HSE06 single point with band energies (10 atoms, 3×3×3 k-mesh, bands at 3 k-points): 67 s on 16 vCPUs (Intel Xeon).", "r²SCAN+SOC single point with band energies (10 atoms, 3×3×3 k-mesh, with a search for the band edges over many further k-points): 2.2 min on 16 vCPUs (Intel Xeon).", "r²SCAN+SOC single point with independent-particle optics (10 atoms, 4×4×4 k-mesh, 20×20×20 k-mesh for the optics, 160 empty bands): 88 min on 32 vCPUs (Intel Xeon).", "r²SCAN single point with independent-particle optics (10 atoms, 4×4×4 k-mesh, 20×20×20 k-mesh for the optics, 80 empty bands): 5.9 min on 16 vCPUs (Intel Xeon).", "r²SCAN single point with independent-particle optics (10 atoms, 4×4×4 k-mesh, 80 empty bands, k·p interpolation between the k-points): 7.8 min on 4 vCPUs (Intel Xeon).", "Together these used 50 vCPU-hours."]}}